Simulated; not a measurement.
{"formula": "YZn12", "space_group": "I4/mmm", "property": "Bader charges", "method": {"name": "r²SCAN, with Bader's analysis of the density", "program": "our DFT code", "known_error": "In our tests on over 100 crystals, our DFT code's and VASP's mean charges of an element differed by 0.01 e in the median, and by about 0.3 e at most, in perchlorates, where our DFT code's match a calculation with all the electrons."}, "notes": ["Sites are numbered by element in the order of the structure's list, and are given only where an element's atoms differ by 0.05 e or more.", "A Bader charge is not an oxidation state: in a salt it's usually smaller, and in an alloy it also counts how the atoms share the space.", "Our own script averages the atoms' charges, and gives any maximum of the density on a bond between two like atoms of a non-metal or metalloid to those atoms.", "Electrons between the atoms, as in an electride, count as an atom's unless the density has a maximum there."], "values": {"mean_charges_e": {"Y": 1.61, "Zn": -0.13}, "charges_of_unlike_sites_e": {"Zn1": -0.15, "Zn2": -0.06, "Zn3": -0.19}, "mean_basin_volumes_Å3": {"Y": 16.1, "Zn": 15.0}}, "structure": {"cell": {"a": 8.769, "c": 5.099}, "sites": [["Y", "2a", 0, 0, 0], ["Zn", "8f", 0.25, 0.25, 0.25], ["Zn", "8i", 0.3546, 0, 0], ["Zn", "8j", 0.2821, 0.5, 0]], "relaxed_in": "r²SCAN", "starting_structure": "a measured one from the Crystallography Open Database"}, "ground_state": {"method": "r²SCAN", "program": "our DFT code", "energy_above_hull_meV_per_atom": 0, "magnetic_order": "none"}, "run_times": {"this_property": ["Our DFT code, r²SCAN single point with Bader charges (13 atoms, 500 k-points): 78 s on 4 vCPUs (Intel Xeon)."]}}